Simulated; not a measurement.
{"formula": "LiNbO3", "space_group": "R-3", "property": "point defect", "of": {"defect": "Mg on Li's site"}, "method": {"name": "r²SCAN supercell at one k-point, searched from several starting structures in PBEsol, corrected for its size, and set against HSE06's band edges", "program": "VASP 6.6.1, with our DFT code for the band edges and the permittivity, and pydefect 0.10.1 for the correction", "known_error": "Twenty donors' levels were 0.15 eV from measured ones on average, but the seven deeper than 0.1 eV were 0.4 off and the worst 1.4; formation energies were 0.5 eV off for Schottky and Frenkel pairs, nearly all in halides, and a like calculation of neutral oxygen vacancies was 0.8 eV off."}, "notes": ["Charges from +1 to −1 were calculated, in a supercell of 80 atoms whose images lie 10.4 Å apart. There, at one mean-value k-point, away from Γ, VASP relaxed eleven defect structures with PBEsol, and then, with r²SCAN, the best at each charge that the defect held. A relaxation stops, often at its first step in the second functional, once it is predicted to gain under 4 meV more in the first or 8 meV in the second, and that gain is counted. One that runs out of steps may have up to 50 meV left. The size correction (after Kumagai and Oba) uses a static permittivity of 11 to 27 by axis.", "The remaining notes are on the crystal's structure and ground state.", "A real form can lie above another if it is made at high pressure or temperature. DFT can also misrank two forms, as r²SCAN puts rutile above anatase, and hcp Co above bcc.", "In a wide-gap oxide of Ti, V, Nb, Ta, Mo or W, the gap in r²SCAN is typically 0 to 15% below the measured edge of absorption, by our tests."], "caution": "Some of these results are doubtful; see the notes after them.", "values": {"host_band_gap_eV": 5.5, "stable_charges": [1], "further_charges_may_be_stable": true, "transition_levels": [], "formation_energy_with_fermi_level_at_valence_band_top_eV": {"+1": -3.11}, "formation_energy_with_fermi_level_in_mid_gap_eV": -0.36, "growth_for_these_energies": {"favours_the_defect": "most", "chemical_potentials_from_elements_at_0_K_eV": {"Mg": -4.61, "Li": -2.69}, "in_equilibrium_with": ["solid Li₃NbO₄ from the Materials Project", "solid LiNb₃O₈ from the Materials Project", "solid Li₁₃MgNb₁₄O₄₂ (structure by analogy)"]}}, "structure": {"cell": {"a": 5.209, "c": 14.218}, "sites": [["Li", "6c", 0, 0, 0.1432], ["Nb", "6c", 0, 0, 0.3562], ["O", "18f", 0.0289, 0.3173, 0.2556]], "relaxed_in": "r²SCAN", "starting_structure": "a measured one from the Crystallography Open Database"}, "ground_state": {"method": "r²SCAN", "program": "our DFT code", "energy_above_hull_meV_per_atom": 31, "magnetic_order": "none"}, "notes_on_the_results": {"notes": ["Aligned by the mean electrostatic potential, HSE06's valence-band top lies 0.72 eV below r²SCAN's, and its conduction-band bottom 0.42 eV above r²SCAN's, whose gap is 4.36 eV with the supercell's settings. Unless it is said below, a deep level stays put while those edges move, so its depth changes by that edge's shift.", "At a charge of +1, it has 6 O at 2.07 to 2.16 Å, where Li had 6 O at 2.14 to 2.25 Å. At a charge of −1, it has 6 O at 2.04 to 2.15 Å, where Li had 6 O at 2.14 to 2.25 Å.", "These energies put the crystal 4 meV per atom above its competing phases of other formulas, which is within the functional's error, so it is taken as level with them, which narrows the chemical potentials' range or fixes them.", "The following capture's numbers are only for information, and aren't settled, since the energy of one of its two charges isn't. At a charge of −1 the defect can capture a hole from the valence-band top, which frees 4.57 eV. The atoms then move, by 2.5 amu^½ Å in mass-weighted distance, and give 0.97 eV to phonons, so the emission peaks at 3.60 eV. Of that relaxation, 0.27 eV is the correction for the cell's size, mostly for the ions' polarisation beyond it. The motion and its forces are only those within the cell. By the forces that set off that motion, the phonons' mean energy is 63 meV, and so the Huang–Rhys factor is 15. That makes the band 0.58 eV wide at half its height in the cold, and 0.64 eV at 300 K. The two states' parabolas cross 3.3 eV up, which is the classical barrier to capture without light. Any error in HSE06's gap passes into these energies. This capture is at the level (0/−1), 4.57 eV above the valence-band top and 0.93 eV below the conduction-band bottom. That isn't among the levels above, since the state at a charge of 0 misses being stable by 0.05 eV where it comes nearest. In that state, with one unpaired electron and 77% of the atoms' spin on two Nb, it has 6 O at 2.07 to 2.16 Å, where Li had 6 O at 2.14 to 2.25 Å.", "At a charge of −1, but for the move of the conduction-band bottom to HSE06's, electrons are bound hardly more deeply than in the perfect crystal, if at all, and may lie on the host. So that charge isn't counted. Whether a charge more negative than +1 is stable isn't known, since that turns on an energy that this method can't give.", "These numbers aren't settled, and are only for information. With the Fermi level at the valence-band top, the formation energy came out at 1.56 eV at a charge of 0 and 6.13 eV at −1. Counted from the valence-band top, the runs put the level (+1/−1) at 4.62 eV.", "O₂ is taken as no richer than at 1000 K and 1 bar, and all else is at 0 K. With the Fermi level less than 3.11 eV above the valence-band top its energy is below zero, so it would form until it had pushed the Fermi level back.", "This Mg has its usual valence at a charge of +1, so at −1 the last electrons may be trapped on the host's atoms beside it, or lie in its own 3s shell. Only the nearest neighbours are listed, so longer bonds may be left out. In such a compound of Nb, HSE06's gap may be too wide as well as too narrow, and the levels' depths err with it. The edges' error also passes into the formation energies of charged states, and of those with a shallow or localised carrier.", "The remaining notes are on the crystal's structure and ground state.", "The crystal lies 31 meV per atom above another structure of this formula, a measured one (COD 2101175) in space group R3c."]}, "run_times": {"this_property": ["Our DFT code, r²SCAN single point (10 atoms, 98 k-points): 4 s on 4 vCPUs (AMD EPYC).", "Our DFT code, HSE06 single point with band energies (10 atoms, 4×4×4 k-mesh, bands at 3 k-points): 20 s on 16 vCPUs (AMD EPYC).", "Our DFT code, r²SCAN single point with band energies (10 atoms, 196 k-points, bands at 4 k-points): 6 s on 4 vCPUs (AMD EPYC).", "Our DFT code, r²SCAN DFPT Γ-point phonons, permittivity and Born charges with their ground state (10 atoms, 98 k-points, further k-points of its own for the field's response): 13 s on 16 vCPUs (AMD EPYC).", "pydefect, finite-size charge corrections, 11 runs: 2 to 4 s each on 4 vCPUs, summing to 33 s.", "Its runs, timed or not, include those on the perfect crystal, and any on an element, but not those behind its hull of competing phases."]}}